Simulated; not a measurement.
{"formula": "Sr6InGa", "space_group": "I4/mmm", "property": "relaxed structure and formation energy", "method": {"name": "r²SCAN", "program": "dft", "known_error": "On alloys and other crystals with few anions or none in our tests, it missed measured formation enthalpies by 0.05 eV per atom and volumes by 1.5% on average. Its competing phases and elements may have used any of our builds. Put on one zero, their energies agreed within 0.13 meV per atom in nine of ten, but about one magnetic run in fifty ended in another state."}, "notes": ["A learned potential took the relaxation's first steps, and DFT finished it. No distortion of lower symmetry was looked for, except any that an order of spins or orbitals brings, so the crystal may be unstable against one.", "The hull is built from a list of measured and predicted phases of these elements, in the same method. Most of those were relaxed by a learned potential and then loosely by DFT, which in a few left the potential's cell as it was.", "The states at the Fermi level are averaged over about 0.1 eV.", "A label such as Sr1 counts that element's sites, in the structure's order.", "The formation energy is relative to fcc Sr (ferromagnetic in r²SCAN, unlike the real metal; the moments lower that metal by about 8 meV per Sr atom), tetragonal In and α-Ga.", "Our list of phases has no other structure of this formula, so none was compared."], "caution": "Some of these results are doubtful; see the notes after them.", "structure": {"cell": {"a": 5.758, "c": 20.965}, "sites": [["Sr", "4e", 0, 0, 0.2492], ["Sr", "8g", 0, 0.5, 0.0903], ["In", "2a", 0, 0, 0], ["Ga", "2b", 0, 0, 0.5]], "relaxed_in": "r²SCAN", "before_relaxation": {"source": "a calculated one from the Alexandria database", "space_group": "I4/mmm", "cell": {"a": 5.782, "c": 20.648}, "sites": [["Sr", "4e", 0, 0, 0.2493], ["Sr", "8g", 0, 0.5, 0.0925], ["In", "2a", 0, 0, 0], ["Ga", "2b", 0, 0, 0.5]]}}, "values": {"formation_energy_eV_per_atom": -0.235, "energy_above_hull_meV_per_atom": 65, "cohesive_energy_eV_per_atom": 2.24, "band_gap_eV": 0.0, "states_at_fermi_level_per_eV_per_atom": 0.72, "unenhanced_sommerfeld_coefficient_mJ_per_K2_per_mol_of_atoms": 1.69, "density_g_per_cm3": 3.39, "volume_Å3_per_atom": 43.45, "magnetic_order": "ferromagnetic", "kind_of_order_is_decided_in_this_method": false, "net_moment_μB_per_formula_unit": 0.54, "dimensions_of_bonding": 3, "is_polar": false, "nearest_neighbours_Å": {"Sr–Ga": 3.45, "Sr–In": 3.45, "Sr–Sr": 3.79}, "neighbours": {"Sr1": "12 Sr (4 at 4.07, 4 at 4.40 and 4 at 4.43 Å) [cuboctahedron]", "Sr2": "2 In at 3.45 Å, 2 Ga at 3.45 Å and 9 Sr at 3.79 to 4.43 Å", "In": "8 Sr at 3.45 Å [cube]", "Ga": "8 Sr at 3.45 Å [cube]"}, "lowest_mixture_of_other_formulas": [{"formula": "Sr28In11", "space_group": "Imm2", "share_of_atoms": 0.443, "formation_energy_eV_per_atom": -0.388, "structure_is_from": "the Materials Project"}, {"formula": "Sr", "share_of_atoms": 0.289}, {"formula": "Sr8Ga7", "space_group": "P2_13", "share_of_atoms": 0.268, "formation_energy_eV_per_atom": -0.481, "structure_is_from": "the Materials Project"}], "energy_above_that_mixture_meV_per_atom": 65}, "notes_on_the_results": {"notes": ["Its moments are too faint for the states to be ranked, so the kind of order isn't decided.", "DFT often gives a metal weak moments that the real one lacks, so this one's may not be real."]}, "run_times": {"relaxation_and_ground_state": ["The learned potential PET-MAD, first guess at the structure, which DFT may not use (8 atoms): 12 s on 4 vCPUs (AMD EPYC).", "r²SCAN single point, 8 runs: from 9 s (8 atoms, 100 k-points, light settings) to 62 s (8 atoms, 100 k-points, spin-polarised, light settings) on 4 vCPUs (AMD EPYC), summing to 3.5 min.", "r²SCAN single point (16 atoms, 64 k-points, spin-polarised, light settings): 15 s on 16 vCPUs (AMD EPYC).", "r²SCAN relaxation, 3 runs (8 atoms, spin-polarised): from 23 s (243 k-points, 5 steps) to 26 s (147 k-points, 5 steps) on 16 vCPUs (AMD EPYC), summing to 75 s.", "r²SCAN single point with band energies (8 atoms, 243 k-points, bands at 65 k-points, spin-polarised): 26 s on 16 vCPUs (AMD EPYC).", "Together these used 46 vCPU-minutes."]}}